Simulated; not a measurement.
{"formula": "Th7Os3", "space_group": "P6_3mc", "property": "vacancy", "of": {"defect": "Th vacancy", "site": ["Th", "6c", 0.461, 0.539, 0.521], "charge": 0}, "method": {"name": "r²SCAN supercell, relaxed in a fixed cell", "program": "dft", "known_error": "In 25 pure metals the vacancy's energy was 0.3 eV from the measured one on average and up to 1.1 eV off; no alloy or metallic compound was checked, and of magnetic compounds only two oxides, whose O vacancies were 0.3 and 0.9 eV too high."}, "notes": ["It is in a supercell of 60 atoms that repeats every 10.0 Å.", "In the compound the chemical potential of Th is at most its element's, and wherever it is lower, the vacancy costs less by as much.", "An element's sites are numbered in the order in which the structure lists them.", "The values leave out spin–orbit coupling."], "values": {"formation_energy_with_its_atom_put_in_its_element_eV": 2.48, "the_same_with_no_atom_moved_eV": 2.9, "element_as": "fcc Th (space group Fm-3m)", "change_of_net_moment_muB": 0.0}, "structure": {"cell": {"a": 9.989, "c": 6.381}, "sites": [["Th", "2b", "1/3", "2/3", 0], ["Th", "6c", 0.126, 0.874, 0.2247], ["Th", "6c", 0.461, 0.539, 0.521], ["Os", "6c", 0.1867, 0.8133, 0.7653]], "relaxed_in": "r²SCAN", "starting_structure": "a calculated one from the Materials Project"}, "ground_state": {"method": "r²SCAN", "program": "dft", "energy_above_hull_meV_per_atom": 0, "magnetic_order": "none"}, "notes_on_the_results": {"notes": ["Of the sites that DFT relaxed, the cheapest is Th3.", "Relaxing moves the nearest atoms: 2 Os by 0.01 Å outwards.", "A learned potential (PET-OMat) gave DFT its first guesses, and found no other low minimum by pushing the atoms around this vacancy. Also relaxed: Th2, 0.92 eV higher (its largest move is Os's 0.15 Å); Th1, 1.06 eV higher (its largest move is Th's 0.17 Å). That comparison is only on the relaxation's coarser k-points."]}, "run_times": {"this_property": ["The learned potential PET-OMat, relaxations of a supercell with a vacancy (59 atoms, 3 defect positions): 32 s on 16 vCPUs (AMD EPYC).", "r²SCAN relaxation in a fixed cell, 4 runs (18 k-points, 5 steps): from 1.8 min (59 atoms) to 3.1 min (60 atoms) on 16 vCPUs (AMD EPYC), summing to 10 min.", "r²SCAN single point, 11 runs: from 34 s (20 atoms, 324 k-points) to 6.1 min (59 atoms, 108 k-points) on 16 vCPUs (AMD EPYC), summing to 34 min.", "r²SCAN single point (20 atoms, 54 k-points): 45 s on 4 vCPUs (AMD EPYC).", "Together these used 12 vCPU-hours.", "Its runs, timed or not, include those on the perfect crystal, but not any shared ones behind its element's energy."]}}